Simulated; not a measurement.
{"formula": "Cu2CdSiSe4", "space_group": "Pmn2_1", "property": "Raman spectrum", "method": {"name": "harmonic modes at Γ, from force constants, Born charges and Raman tensors by perturbation theory in r²SCAN, with Placzek's formula for a powder's areas at 532 nm and 300 K, off resonance", "program": "The DFT code, with our own scripts for the modes, their symmetries and their areas", "known_error": "In our tests on 40 insulators, half of 110 measured Raman lines were met within 1.4%, and nine in ten within 7%; the line of largest area was the one that is measured strongest in 8 of 10 crystals (whose spectra we took from memory), and no efficiency was set against a measured one."}, "notes": ["Strongest means of largest area. Widths aren't calculated, and a narrow line may stand taller.", "Only a few kinds of bond are examined in naming a mode's motion, so it may also stretch others.", "The remaining notes are on the crystal's structure and ground state.", "r²SCAN puts Cu's and Ag's filled d levels too high, so such a compound's gap is typically 0.6 to 1.1 eV too narrow, and can close."], "caution": "Some of these results are doubtful; see the notes after them.", "structure": {"cell": {"a": 8.016, "b": 6.809, "c": 6.569}, "sites": [["Cu", "4b", 0.2521, 0.1755, 0], ["Cd", "2a", 0, 0.6514, 0.0052], ["Si", "2a", 0, 0.3218, 0.5073], ["Se", "2a", 0, 0.2924, 0.1576], ["Se", "2a", 0, 0.6474, 0.6003], ["Se", "4b", 0.2277, 0.1572, 0.635]], "relaxed_in": "r²SCAN", "starting_structure": "a calculated one from the Materials Project"}, "values": {"lines_allowed_by_symmetry": 45, "strongest_line_cm-1": 215, "strongest_line_percent_of_area": 45, "strongest_line_efficiency_1e-9_per_cm_per_sr": 5800, "total_efficiency_1e-9_per_cm_per_sr": 13000, "lines": [{"frequency_cm-1": 41, "symmetry": "A2", "area_percent_of_strongest": null, "kinetic_energy_and_motion": "Cd 57%, Se 36%"}, {"frequency_cm-1": 44, "symmetry": "A2", "area_percent_of_strongest": null, "kinetic_energy_and_motion": "Cu 54%, Se 45%"}, {"frequency_cm-1": 47, "symmetry": "B1", "area_percent_of_strongest": null, "kinetic_energy_and_motion": "Cd 40%, Se 32%, Cu 27%"}, {"frequency_cm-1": 49, "symmetry": "A1", "area_percent_of_strongest": null, "kinetic_energy_and_motion": "Cd 48%, Se 36%, Cu 16%"}, {"frequency_cm-1": 58, "symmetry": "B2", "area_percent_of_strongest": 1, "kinetic_energy_and_motion": "Cd 57%, Se 28%"}, {"frequency_cm-1": 62, "symmetry": "A1", "area_percent_of_strongest": 3, "kinetic_energy_and_motion": "Cd 35%, Se 32%, Cu 32%"}, {"frequency_cm-1": 64, "symmetry": "B1", "area_percent_of_strongest": "<1", "kinetic_energy_and_motion": "Cu 70%, Se 30%"}, {"frequency_cm-1": 68, "symmetry": "A2", "area_percent_of_strongest": "<1", "kinetic_energy_and_motion": "Cu 66%, Se 34%"}, {"frequency_cm-1": 71, "symmetry": "B2", "area_percent_of_strongest": "<1", "kinetic_energy_and_motion": "Cd 46%, Se 36%"}, {"frequency_cm-1": 84, "symmetry": "A2", "area_percent_of_strongest": 2, "kinetic_energy_and_motion": "Cu 69%, Se 26%"}, {"frequency_cm-1": 86, "symmetry": "A1", "area_percent_of_strongest": "<1", "kinetic_energy_and_motion": "Cd 36%, Se 35%, Cu 20%"}, {"frequency_cm-1": 89, "symmetry": "B2", "area_percent_of_strongest": "<1", "kinetic_energy_and_motion": "Cu 45%, Se 42%"}, {"frequency_cm-1": 98, "symmetry": "B1", "area_percent_of_strongest": "<1", "kinetic_energy_and_motion": "Cu 63%, Se 31%"}, {"frequency_cm-1": 99, "symmetry": "A1", "area_percent_of_strongest": 3, "kinetic_energy_and_motion": "Cu 59%, Se 31%"}, {"frequency_cm-1": 125, "symmetry": "B2", "area_percent_of_strongest": "<1", "kinetic_energy_and_motion": "Cu 80%"}, {"frequency_cm-1": 130, "symmetry": "B2", "area_percent_of_strongest": 1, "kinetic_energy_and_motion": "Se 49%, Cu 35%"}, {"frequency_cm-1": 131, "symmetry": "A2", "area_percent_of_strongest": 1, "kinetic_energy_and_motion": "Se 65%, Cd 19%"}, {"frequency_cm-1": 139, "symmetry": "B1", "area_percent_of_strongest": "<1", "kinetic_energy_and_motion": "Cu 35%, Se 33%, Cd 28%"}, {"frequency_cm-1": 144, "symmetry": "A1", "area_percent_of_strongest": 3, "kinetic_energy_and_motion": "Cu 57%, Se 36%; stretches Cu–Se"}, {"frequency_cm-1": 153, "symmetry": "A1", "area_percent_of_strongest": 6, "kinetic_energy_and_motion": "Se 44%, Cu 43%; stretches Cu–Se"}, {"frequency_cm-1": 159, "symmetry": "B2", "area_percent_of_strongest": "<1", "kinetic_energy_and_motion": "Se 52%, Cu 33%; stretches Cu–Se"}, {"frequency_cm-1": 162, "symmetry": "A2", "area_percent_of_strongest": "<1", "kinetic_energy_and_motion": "Se 77%, Cd 22%"}, {"frequency_cm-1": 164, "symmetry": "A1", "area_percent_of_strongest": 16, "kinetic_energy_and_motion": "Se 75%"}, {"frequency_cm-1": 167, "symmetry": "B1", "area_percent_of_strongest": "<1", "kinetic_energy_and_motion": "Se 93%; stretches Cu–Se"}, {"frequency_cm-1": 170, "symmetry": "B2", "area_percent_of_strongest": "<1", "kinetic_energy_and_motion": "Se 68%, Cu 31%; stretches Cu–Se"}, {"frequency_cm-1": 175, "symmetry": "B1", "area_percent_of_strongest": "<1", "kinetic_energy_and_motion": "Se 76%; stretches Cu–Se"}, {"frequency_cm-1": 176, "symmetry": "A2", "area_percent_of_strongest": 4, "kinetic_energy_and_motion": "Se 58%, Cu 41%; stretches Cu–Se"}, {"frequency_cm-1": 183, "symmetry": "A1", "area_percent_of_strongest": 12, "kinetic_energy_and_motion": "Se 74%"}, {"frequency_cm-1": 188, "symmetry": "B2", "area_percent_of_strongest": 1, "kinetic_energy_and_motion": "Se 74%, Cd 19%"}, {"frequency_cm-1": 190, "symmetry": "B2", "area_percent_of_strongest": 1, "kinetic_energy_and_motion": "Se 83%, Cu 16%; stretches Cu–Se"}, {"frequency_cm-1": 191, "symmetry": "B1", "area_percent_of_strongest": 4, "kinetic_energy_and_motion": "Se 64%, Cu 35%; stretches Cu–Se"}, {"frequency_cm-1": 193, "symmetry": "A1", "area_percent_of_strongest": 10, "kinetic_energy_and_motion": "Se 77%"}, {"frequency_cm-1": 194, "symmetry": "B2", "area_percent_of_strongest": 3, "kinetic_energy_and_motion": "Se 79%, Cd 18%"}, {"frequency_cm-1": 194, "symmetry": "A2", "area_percent_of_strongest": 17, "kinetic_energy_and_motion": "Se 74%, Cu 26%; stretches Cu–Se"}, {"frequency_cm-1": 200, "symmetry": "A1", "area_percent_of_strongest": 15, "kinetic_energy_and_motion": "Se 73%, Cu 18%; stretches Cu–Se"}, {"frequency_cm-1": 203, "symmetry": "A2", "area_percent_of_strongest": "<1", "kinetic_energy_and_motion": "Se 67%, Cu 33%; stretches Cu–Se"}, {"frequency_cm-1": 205, "symmetry": "B1", "area_percent_of_strongest": 9, "kinetic_energy_and_motion": "Se 69%, Cu 30%; stretches Cu–Se"}, {"frequency_cm-1": 215, "symmetry": "A1", "area_percent_of_strongest": 100, "kinetic_energy_and_motion": "Se 100%"}, {"frequency_cm-1": 215, "symmetry": "B2", "area_percent_of_strongest": "<1", "kinetic_energy_and_motion": "Se 96%"}, {"frequency_cm-1": 383, "symmetry": "B1", "area_percent_of_strongest": "<1", "kinetic_energy_and_motion": "Si 83%, Se 17%; stretches Si–Se"}, {"frequency_cm-1": 384, "symmetry": "A1", "area_percent_of_strongest": "<1", "kinetic_energy_and_motion": "Si 83%, Se 17%; stretches Si–Se"}, {"frequency_cm-1": 389, "symmetry": "A2", "area_percent_of_strongest": "<1", "kinetic_energy_and_motion": "Si 83%, Se 17%; stretches Si–Se"}, {"frequency_cm-1": 397, "symmetry": "A1", "area_percent_of_strongest": "<1", "kinetic_energy_and_motion": "Si 84%, Se 16%; stretches Si–Se"}, {"frequency_cm-1": 402, "symmetry": "B2", "area_percent_of_strongest": "<1", "kinetic_energy_and_motion": "Si 85%; stretches Si–Se"}, {"frequency_cm-1": 412, "symmetry": "B2", "area_percent_of_strongest": "<1", "kinetic_energy_and_motion": "Si 84%, Se 16%; stretches Si–Se"}], "optical_modes_by_where_symmetry_allows_them": {"Raman": "10A2", "Raman and infrared": "13A1 + 9B1 + 13B2"}, "mean_electronic_permittivity": 8.15}, "ground_state": {"method": "r²SCAN", "program": "dft", "energy_above_hull_meV_per_atom": 0, "magnetic_order": "none"}, "notes_on_the_results": {"notes": ["Its lines under 50 cm⁻¹ aren't counted among the strongest, in the shares or in the efficiencies. They lie close to the laser's own line, and their areas go nearly as the inverse square of an unsure frequency. As calculated, and in percent of the strongest line above 50 cm⁻¹, those areas are 1 at 41, under 1 at 44, under 1 at 47 and under 1 at 49 cm⁻¹.", "In the vibration at 215 cm⁻¹, with the largest move of an atom taken as 0.1 Å, the first-order changes of length include +0.09 to +0.11 Å for Si–Se (2.30 to 2.31 Å long), −0.05 to −0.03 Å for Cu–Se (2.41 to 2.44 Å long, and changing most at 2.41) and −0.03 to −0.02 Å for Cd–Se (2.64 to 2.68 Å long).", "For the three strongest lines above 50 cm⁻¹, the sites with at least 15% of the kinetic energy are: Se3 (48%), Se1 (27%) and Se2 (25%) in the A1 line at 215 cm⁻¹; Se2 (41%), Se3 (32%) and Cu (26%) in the A2 line at 194 cm⁻¹; Se1 (42%) and Se3 (23%) in the A1 line at 164 cm⁻¹. An element's sites are numbered in the structure's order.", "With a least direct gap of only 0.80 eV in r²SCAN, the Raman strengths are rough, and in our test a gap of 1.2 eV gave ZnO the wrong strongest line. They grow fast as a gap narrows, so any error in the gap shows in them, and a laser of 2.33 eV that is near the real gap, or above it, gives other strengths, by resonance.", "Polar modes are given at their transverse frequencies, with only the Raman area that is scattered within about 15 cm⁻¹ of those. Their longitudinal and oblique waves scatter at other frequencies, up to 423 cm⁻¹, and are left out of the lines, the total and the shares.", "A separate calculation of its harmonic spectrum, by frozen waves, found no imaginary mode at its own wavevectors."]}, "run_times": {"this_property": ["r²SCAN DFPT Γ-point phonons, permittivity and Born charges with their ground state (16 atoms, 120 k-points, further k-points of its own for the field's response): 5.0 min on 16 vCPUs (AMD EPYC).", "r²SCAN DFPT Raman tensors and χ⁽²⁾ with their ground state (16 atoms, 48 k-points, 336-point k-mesh for the density and further k-points of its own for the field's response): 28 min on 16 vCPUs (AMD EPYC).", "Together these used 8.8 vCPU-hours."]}}